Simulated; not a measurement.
{"formula": "CsNdTa2O7", "space_group": "P4/mmm", "property": "orbital make-up of the electronic states", "method": {"name": "r²SCAN, with Löwdin's projections of the states", "program": "our DFT code", "known_error": "In our tests on 61 crystals, our DFT code and VASP agreed within 0.05 eV on a centre and 1 point on a share nine times in ten, but another choice of orbitals often changes a share by 10 to 60% of itself, and typically moves a centre by 0.1 eV, or by 0.3 for an early metal's d and 0.7 for a metal's p."}, "notes": ["Our DFT code projects the states on free atoms' orbitals, made orthogonal by Löwdin's method, and our own script averages over energy, so counts and shares are approximate.", "A shell's centre is the mean energy of the middle 80% of its filled states, over all its element's atoms, and its marks are the means around their 10% and 90% points. Its count includes its share of the bonds, so a formally empty shell has one too.", "What a shell has below the lowest energy that is counted, as in the 2s bands of N, O and F, is left out, so its count can be short.", "Energies are from the valence-band top, and states are counted down to −12 eV, or −17 for Cs 5p. A shell may have gaps between its marks, so its centre is a mean and needn't be a level. Weight in a distant band can pull a mark far out, and the centre too.", "The shares of the highest filled and the lowest empty state are means over any states that are degenerate with them. Those within 0.3 eV can differ, since a flatter band nearby can outweigh that state.", "The rest of the states lies in shells that aren't named, such as most elements' outer s, or in no orbital, as between the atoms. Most metals' empty p shells aren't projected on, so their neighbours' counts and shares take in part of that weight.", "The empty d shell of Cs isn't projected on, so the other atoms' shares take in part of that weight.", "The d shell of Nd is wide enough to take in part of the neighbours' states, so its weight in the filled states can be too high.", "These states are calculated without spin–orbit coupling, which would split Cs 5p and Ta 5d.", "The remaining notes are on the crystal's structure and ground state.", "Nd is calculated as trivalent, with its 4f electrons held in the core, so their moment and levels are left out. Its PAW file is pslibrary's, regenerated with an added f projector that was set by agreement with VASP.", "The gap in r²SCAN is usually too narrow, but the 4f levels that are left out, above all Pr's and Tb's, can really lie inside a wide gap, and make the real one narrower still.", "The ground state's values with spin–orbit coupling are our DFT code's without it, plus the changes that VASP finds in r²SCAN, since our DFT code can't add it with our PAW files that hold 4f electrons in the core."], "values": {"filled_shells": {"Cs 5p": {"electrons_per_atom": 6.0, "centre_eV": -6.31, "lower_mark_eV": -6.8, "upper_mark_eV": -5.5}, "Nd 5d": {"electrons_per_atom": 1.1, "centre_eV": -2.95, "lower_mark_eV": -5.0, "upper_mark_eV": -0.9}, "Ta 5d": {"electrons_per_atom": 2.4, "centre_eV": -3.84, "lower_mark_eV": -5.5, "upper_mark_eV": -1.5}, "O 2p": {"electrons_per_atom": 4.9, "centre_eV": -2.44, "lower_mark_eV": -5.0, "upper_mark_eV": -0.6}}, "shares_within_0.3_eV_of_the_valence_band_top_percent": {"O 2p": 95, "Nd 5d": 2, "Ta 5d": 1, "the rest": 2}, "shares_within_0.3_eV_of_the_conduction_band_bottom_percent": {"Ta 5d": 90, "Nd 5d": 6, "O 2p": 3, "the rest": 1}, "shares_of_the_highest_filled_state_percent": {"O 2p": 98, "the rest": 2}, "shares_of_the_lowest_empty_state_percent": {"Ta 5d": 91, "Nd 5d": 8}}, "structure": {"cell": {"a": 3.882, "c": 11.376}, "sites": [["Cs", "1a", 0, 0, 0], ["Nd", "1b", 0, 0, 0.5], ["Ta", "2h", 0.5, 0.5, 0.3036], ["O", "1d", 0.5, 0.5, 0.5], ["O", "2h", 0.5, 0.5, 0.1467], ["O", "4i", 0, 0.5, 0.3417]], "relaxed_in": "r²SCAN", "starting_structure": "a calculated one from the Open Quantum Materials Database"}, "ground_state": {"method": "r²SCAN", "program": "our DFT code", "energy_above_hull_meV_per_atom": 32, "magnetic_order_without_4f_moments": "none"}, "notes_on_the_results": {"notes": ["The highest energy at which Cs 5p holds most of the states is −5.76 eV, with no empty range between that and the next filled states."]}, "run_times": {"this_property": ["Our DFT code, r²SCAN single point with density of states (11 atoms, 147 k-points, 980-point k-mesh for the density of states): 11 s on 16 vCPUs (AMD EPYC)."]}}